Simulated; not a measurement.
{"formula": "InAl3P4", "space_group": "P-43m", "property": "point defect", "of": {"defect": "Mg on In's site"}, "method": {"name": "r²SCAN supercell at one k-point, searched from several starting structures in PBEsol, corrected for its size, and set against HSE06's band edges, with the energies of the states that are stable or nearly so from a larger supercell of 96 atoms", "program": "VASP 6.6.1, with our DFT code for the band edges and the permittivity, and pydefect 0.10.1 for the correction", "known_error": "Twenty-four acceptors' levels were 0.26 eV from measured ones on average, and mostly too deep; formation energies were 0.5 eV off for Schottky and Frenkel pairs, nearly all in halides, and a like calculation of neutral oxygen vacancies was 0.8 eV off; those tests had no larger supercell, with which 21 acceptors' error fell from 0.22 to 0.16 eV."}, "notes": ["Charges from +1 to −1 were calculated, in a supercell of 48 atoms whose images lie 9.7 Å apart. There, at one mean-value k-point, away from Γ, VASP relaxed eight defect structures with PBEsol, and then, with r²SCAN, the best at each charge that the defect held. A relaxation stops, often at its first step in the second functional, once it is predicted to gain under 4 meV more in the first or 8 meV in the second, and that gain is counted. One that runs out of steps may have up to 50 meV left. The size correction (after Kumagai and Oba) uses a static permittivity of 10.2.", "The remaining notes are on the crystal's structure and ground state.", "The gap in r²SCAN is typically 20 to 30% too narrow, by our tests."], "caution": "Some of these results are doubtful; see the notes after them.", "values": {"host_band_gap_eV": 2.41, "stable_charges": [0, -1], "transition_levels": [{"charges": "0/-1", "above_valence_band_eV": 0.14, "below_conduction_band_eV": 2.27, "kind": "shallow acceptor"}], "formation_energy_with_fermi_level_at_valence_band_top_eV": {"+1": 2.35, "0": 1.61, "-1": 1.75}, "formation_energy_with_fermi_level_in_mid_gap_eV": 0.55, "growth_for_these_energies": {"favours_the_defect": "most", "chemical_potentials_from_elements_at_0_K_eV": {"Mg": -1.25, "In": -0.57}, "in_equilibrium_with": ["the phases into which the crystal would decompose, in its place", "solid AlP from the Materials Project", "solid Mg₃P₂ from the Materials Project", "solid MgP₄ from the Materials Project"]}}, "structure": {"cell": {"a": 5.58}, "sites": [["In", "1a", 0, 0, 0], ["Al", "3c", 0, 0.5, 0.5], ["P", "4e", 0.261, 0.261, 0.261]], "relaxed_in": "r²SCAN", "starting_structure": "an ordered model of a disordered alloy, made by putting other elements into a structure from the Materials Project or the Crystallography Open Database and relaxing it with the learned potential PET-OMat"}, "ground_state": {"method": "r²SCAN", "program": "our DFT code", "energy_above_hull_meV_per_atom": 12, "magnetic_order": "none"}, "notes_on_the_results": {"notes": ["Aligned by the mean electrostatic potential, HSE06's valence-band top lies 0.30 eV below r²SCAN's, and its conduction-band bottom 0.05 eV above r²SCAN's, whose gap is 2.06 eV with the supercell's settings. Unless it is said below, a deep level stays put while those edges move, so its depth changes by that edge's shift.", "With r²SCAN, VASP also relaxed the states that are stable or nearly so in a larger supercell, of 96 atoms whose images lie 13.7 Å apart, and corrected them likewise. That changed their energies by 0.00 eV at −1. The results include those changes, while the structures and any other state's energy are the first cell's. Counting from the valence-band top, the first cell alone gave (0/−1) shallow, about 0.14 eV from the valence-band top by a hydrogen-like model.", "The level (0/−1) is shallow: no deeper state of its hole was found by a search that began in PBEsol, and a hydrogen-like model with a calculated band mass of 1.1 free-electron masses binds it by roughly 0.14 eV. No positive state was found to be stable in the gap (though the crossing (+1/−1) lies only 0.30 eV inside the valence band).", "At a charge of −1, it has 4 P at 2.47 Å, where In had 4 P at 2.52 Å.", "At a charge of +1 it or the atoms near it can rearrange, but the best such structure that was found misses being stable by 0.74 eV where it comes nearest: it has 4 P at 2.40 to 2.53 Å, where In had 4 P at 2.52 Å, and lies 0.4 Å off the site, and 2 P atoms have moved 0.9 to 1.0 Å off their sites.", "These energies put the crystal 12 meV per atom above its competing phases of other formulas, which is within the functional's error, so it is taken as level with them, which narrows the chemical potentials' range or fixes them.", "With the Fermi level less than 0.66 eV below the conduction-band bottom its energy is below zero, so it would form until it had pushed the Fermi level back.", "Only the nearest neighbours are listed, so longer bonds may be left out. HSE06 often makes so wide a gap too narrow, by a few tenths of an eV or, in the widest, by over 2 eV, so levels may lie further from one edge or both than is given, and one just inside the true gap may be missed. The edges' error also passes into the formation energies of charged states, and of those with a shallow or localised carrier."]}, "run_times": {"this_property": ["Our DFT code, r²SCAN single point (8 atoms, 54 k-points): 6 s on 4 vCPUs (AMD EPYC).", "Our DFT code, HSE06 single point (8 atoms, 54 k-points): 10 s on 16 vCPUs (AMD EPYC).", "Our DFT code, r²SCAN single point with band energies (8 atoms, 108 k-points, bands at 4 k-points): 5 s on 4 vCPUs (AMD EPYC).", "Our DFT code, r²SCAN DFPT Γ-point phonons, permittivity and Born charges with their ground state (8 atoms, 5×5×5 k-mesh, 5×5×5 k-mesh for the density and further k-points of its own for the field's response): 13 s on 16 vCPUs (AMD EPYC).", "pydefect, finite-size charge corrections, 8 runs: 2 s each on 4 vCPUs, summing to 16 s.", "Its runs, timed or not, include those on the perfect crystal, and any on an element, but not those behind its hull of competing phases."]}}